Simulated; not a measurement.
{"formula": "LiB6C", "space_group": "Amm2", "property": "effective masses", "method": {"name": "r²SCAN without spin–orbit coupling or phonons, as the bare bands' conductivity masses, averaged over each edge's carriers at 300 K", "program": "The DFT code and BoltzTraP2 26.3.1", "known_error": "In our tests against HSE06 with spin–orbit coupling, r²SCAN's mean masses were 8% off for the electrons of 12 semiconductors and 13% off for the holes of nine, which were mostly too light."}, "notes": ["A carrier's mass is the harmonic mean over directions.", "The distance to the next band is the least at one k-point, among the states within 0.1 eV of the edge.", "Coordinates of k are in the reciprocal axes of the conventional cell.", "The remaining notes are on the crystal's structure and ground state.", "The gap in r²SCAN is typically 20 to 30% too narrow, by our tests."], "values": {"electron_mass_mₑ": 0.32, "electron_masses_by_direction_mₑ": {"along a": 0.21, "along c": 0.32, "along b": 0.62}, "electron_density_of_states_mass_mₑ": 0.34, "effective_density_of_conduction_states_at_300_K_per_cm3": 5e+18, "conduction_bottom_at": "Γ", "distance_to_the_next_conduction_band_eV": 2.42, "hole_mass_mₑ": 0.54, "hole_masses_by_direction_mₑ": {"along c": 0.35, "along a": 0.48, "along b": 1.6}, "hole_density_of_states_mass_mₑ": 0.76, "effective_density_of_valence_states_at_300_K_per_cm3": 1.7e+19, "valence_top_at": "zone-boundary point k = (0, 1, 0)", "distance_to_the_next_valence_band_eV": 0.1}, "structure": {"cell": {"a": 4.693, "b": 8.987, "c": 5.635}, "sites": [["Li", "4d", 0, 0.206, 0], ["B", "4c", 0.3171, 0, 0.0634], ["B", "4c", 0.3166, 0, 0.578], ["B", "4e", 0.5, 0.1694, 0.158], ["B", "4e", 0.5, 0.169, 0.4829], ["B", "8f", 0.1937, 0.0978, 0.3214], ["C", "4c", 0.146, 0, 0.8194]], "relaxed_in": "r²SCAN", "starting_structure": "a calculated one from the Materials Project"}, "ground_state": {"method": "r²SCAN", "program": "dft", "energy_above_hull_meV_per_atom": 0, "magnetic_order": "none"}, "run_times": {"this_property": ["r²SCAN single point with band energies, 2 runs (16 atoms, 72 k-points): 5 s (bands at 21 k-points) and 10 s (bands at 92 k-points) on 4 vCPUs (AMD EPYC).", "r²SCAN single point with band energies, 4 runs (16 atoms, 72 k-points): from 8 s (bands at 251 k-points) to 10 s (bands at 281 k-points) on 16 vCPUs (AMD EPYC), summing to 35 s.", "BoltzTraP2, band interpolation and Boltzmann transport (16 atoms, 3 bands, 617 irreducible k-points): 43 s on 4 vCPUs (AMD EPYC).", "Together these used 13 vCPU-minutes."]}}